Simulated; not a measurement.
{"title": "HF breaking the last Si–O back bond of (*O)Si(OH)₃, on α-cristobalite SiO₂(101) with 4.9 single silanols per nm² (after 2 H₂O)", "sort": "cleavage of the last back bond", "process": "chemical etching, by neutral molecules or atoms in a vacuum, with no ions, light or solvent", "equation": "(*O)Si(OH)₃ + HF(g) → *OH + SiF(OH)₃(g)", "notation": "A star marks an atom that is bound to the rest of the solid, a dot a dangling bond, and (g) one molecule or atom in the gas.", "surface": "α-cristobalite SiO₂(101) with 4.9 single silanols per nm². The surface had already been through (*O)₃Si(OH) + H₂O(g) → (*O)₂Si(OH)₂ + *OH. Then came (*O)₂Si(OH)₂ + H₂O(g) → (*O)Si(OH)₃ + *OH. Each earlier step gave the lowest such product that a search found, whatever its barrier.", "molecules": ["HF, hydrogen fluoride"], "series": [{"series": "A molecule breaks one of a surface atom's bonds (the proton's relay: none; the surface: α-cristobalite SiO₂(101) with 4.9 single silanols per nm²; the site: 1; the bond: to *O (a back bond); the atom's end groups: (OH)₃; the atom's bonds to the solid: 1; the earlier steps: 2 × H₂O)", "what_changes": "the etchant", "here": "HF"}, {"series": "A molecule breaks one of a surface atom's bonds (the etchant: HF; the proton's relay: none; the atom's end groups: (OH)₃; the atom's bonds to the solid: 1; the earlier steps: 2 × H₂O; the kind of bond: one to the solid)", "what_changes": "the surface and its site", "here": "α-cristobalite SiO₂(101) with 4.9 single silanols per nm²; site 1; (*O)Si(OH)₃; bond to *O (a back bond)"}, {"series": "A molecule breaks one of a surface atom's bonds (the etchant: HF; the proton's relay: none; the surface: α-cristobalite SiO₂(101) with 4.9 single silanols per nm²; the site: 1; the atom's end groups at first: (OH); the kind of bond: one to the solid; the earlier steps' gas: H₂O)", "what_changes": "the number of earlier steps on that atom", "here": "2, (*O)Si(OH)₃, bond to *O (a back bond)"}], "method": {"slab": "The slab was cut from the bulk crystal, with two sheets of tetrahedra. Its lowest layers are held at the bulk's places, and their cut bonds are capped with H. Its top was annealed with the learned potential PET-MAD-S 1.6, and r²SCAN+rVV10 then chose among several forms. For this record DFT relaxed all but the 40 held atoms of the slab's 118 (Si₃₂H₂₀O₆₆), in a periodic cell of 12.86 by 12.86 Å at 99° (1.63 nm²) that is 25 Å high. The cell's sides and the held atoms' places were set beforehand, with our DFT code, another plane-wave PAW code.", "dft": "Plane-wave PAW DFT in VASP 6.6.1, with a cutoff of 500 eV, the Γ point alone, Gaussian smearing of 0.01 eV and a dipole correction. Each gas is one molecule in a box, at the same cutoff. The PAW datasets are VASP's F_GW_new, H_GW, O_GW_new and Si, whose projectors are applied in real space on slabs. Structures were converged on r²SCAN+rVV10's own forces, to 0.03 eV/Å unless a doubt says otherwise, by our optimiser, in which a learned potential only chooses the next point. Each energy is then a single point from a fresh start, with its total moment held at a whole number. Where a closed shell on a slab had orbitals that polarise easily, or a narrow gap, a start with opposed moments was tried too, and a triplet if that won, if the gap was narrow or, in r²SCAN+rVV10, if one atom had filled and empty levels close together. A molecule with a small gap was tried at other total moments. Other methods began from r²SCAN+rVV10's moments, and on a slab kept an open shell's total. The lowest state is given, and that search can miss a lower one. The values in HSE06-D3(BJ), rev-vdW-DF2 and RPBE are such single points on r²SCAN+rVV10's structures, and not those methods' own minima or saddles. RPBE has no dispersion term, so can put a state that dispersion binds, as it does a large adsorbed molecule, far too high. Short launches in RPBE start each run, seed its spins, and print the charges of r²SCAN+rVV10's orbitals, which they then hold still. Their energies and forces, of which VASP can warn, aren't used. HSE06's exact exchange is on VASP's coarser grid (PRECFOCK = Fast), which by an estimate puts about 1% of such cases off by 0.02 to 0.05 eV, or over 10% of a small value.", "search": "Paths were searched with the potential PET-MAD (PET-MAD-S 1.6, learned from r²SCAN without spin), with D3(BJ) added. From 1 choice of reacting atoms it relaxed 176 poses with the bonds half made, tried to climb from 5 of them to saddles, and drove the bonds from 16 other starts, and found 16 paths, repeats included. 4 of the lowest paths were then tried in DFT. The record gives one that runs downhill from the gas if there is one, and otherwise the lowest, preferring those without side reactions. Each saddle has a negative curvature in DFT, and was followed down on both sides. A lower path, or another reaction altogether, may exist. Any barrier between the gas and the path's start wasn't searched for in DFT. Beside those counts, a second search from 26 new starts, with another learned potential, offered DFT one further path. The lowest product was also sought by a second search, from new starts.", "clusters": "A value “on a cluster” is the slab's in HSE06-D3(BJ), plus the named method's less HSE06-D3(BJ)'s on H7FO4Si2, which is cut from each structure around the reacting atoms, with H on its 3 cut bonds. A gas is its own cluster. Those runs are PySCF's, all-electron and scalar-relativistic (X2C), with density fitting and no counterpoise correction. The functionals are in x2c-TZVPPall with added diffuse functions, and the VV10 and rVV10 terms are evaluated on densities that were converged without them. CCSD(T) is on restricted Hartree–Fock orbitals in x2c-TZVPPall, with a frozen core, and without the empty natural orbitals that MP2 and HSE06 hardly fill. MP2 adds those orbitals and the step to x2c-QZVPPall with diffuse functions, without extrapolating. Whatever the cluster leaves out, such as most of a molecule's binding by dispersion, stays the hybrid's. As a test of the cut, the change from r²SCAN+rVV10 to HSE06-D3(BJ) in the barrier differs by 0.06 eV between cluster and slab, or 5% of that value. In six steps of deposition, ωB97M-V's values on a cluster lay a mean 0.07 eV (6%) from its values on the whole slab in our DFT code, mostly binding more, and 0.19 eV (25%) for one adsorption.", "zero_point_terms": "They are harmonic, from the vibrations of 11 atoms at and around the reacting bonds, with all the others held. DFT's are from central differences of 0.03 Å, which soften the turning of an X–H, so that a free H₂'s or HF's reads up to about 200i cm⁻¹. "}, "known_errors": ["Where 17 saddles from the same search were set against experiments, mostly for small molecules on silicon and metals, r²SCAN+rVV10's energy from the gas was off by 0.38 eV on average (70% of their mean size), and too low in 16. Against seven measured activation energies of eliminations from silanes, halodisilanes and germanes in the gas, r²SCAN+rVV10 with zero-point terms was off by 0.18 eV on average (8%), and missed our mark on the changes between like reactions (0.28 eV off, or about 100% of their mean size). On those molecules ωB97M-V (7%) and CCSD(T) (5%) met our marks. The highest step of one atom's removal didn't predict the measured activation energies of eight whole etches of Si and SiO₂, and missed our mark. Three of those, all by halogens or their atoms, had a stage for which no path to a stable product was found, and the other five were off by 0.8 eV on average (about 80%). These checks, and any counts of repeated searches, are from calculations in our DFT code, another code. The quickest 26 of 28 steps that were searched afresh in both codes had the same sort of outcome, though in one a search found only a part of the path. Their r²SCAN+rVV10 barriers and other energies differed by a mean 0.018 eV (under 2%), and by at most 0.05 eV but for two reaction energies (0.13 and 0.28 eV), whose searches probably found different products. The other 2 weren't compared.", "In a random 44 steps with a whole barrier, a harder search from another seed moved that by a mean 0.04 eV (3%), and lowered no highest saddle by over 0.05 eV, but in two it found only a barrier 0.3 or 0.5 eV (5 or 48%) higher. Of eight with a partial or stray path, it lowered one by 1.05 eV (75% of those barriers' mean). Of 11 with no barrier, it gave a saddle in one. ", "Energies are electronic ones, extrapolated to no smearing, with no zero-point, thermal or entropy terms and no spin–orbit coupling. They hold for this slab and coverage, and the slab's size wasn't varied for this case.", "A surface that earlier steps prepared may not be in its lowest form. "], "reacting_bonds": {"mechanism_searched": "The reacting Si atom gains F, and the O atom from which it parts gains H.", "site_and_mechanism": "directly", "bonds_to_form": ["Si81–F119", "O78–H120"], "bonds_to_break": ["F119–H120", "Si81–O78"]}, "outcome": "One saddle was found on the path.", "values": [{"quantity": "barrier", "definition": "The energy of the saddle less that of the adsorbed complex. The path itself starts 0.15 eV above the latter, and no barrier between those two was calculated.", "eV": {"r²SCAN+rVV10": 1.42, "CCSD(T) on a cluster": 1.71, "HSE06-D3(BJ)": 1.61, "rev-vdW-DF2": 1.44, "RPBE": 1.72, "ωB97M-V on a cluster": 1.61}, "agreement": "The slab's 3 methods with dispersion span 0.19 eV, or 13% of r²SCAN+rVV10's value.", "zero_point_term_to_add_eV": {"r²SCAN+rVV10": -0.06}}, {"quantity": "saddle's energy from the gas", "definition": "The energy of the saddle less that of the reactants apart. It's negative where the saddle lies below the gas's level.", "eV": {"r²SCAN+rVV10": 0.69, "CCSD(T) on a cluster": 1.02, "HSE06-D3(BJ)": 0.9, "rev-vdW-DF2": 0.73, "RPBE": 1.27, "ωB97M-V on a cluster": 0.9}, "agreement": "The slab's 3 methods with dispersion agree on the sign, and span 0.21 eV, or 30% of r²SCAN+rVV10's value. RPBE, without dispersion, has the same sign as r²SCAN+rVV10.", "zero_point_term_to_add_eV": {"r²SCAN+rVV10": 0.04}}, {"quantity": "reverse barrier", "definition": "The energy of the saddle less that of the path's end.", "eV": {"r²SCAN+rVV10": 1.57, "CCSD(T) on a cluster": 1.8, "HSE06-D3(BJ)": 1.7, "rev-vdW-DF2": 1.56, "RPBE": 2.14, "ωB97M-V on a cluster": 1.73}, "agreement": "The slab's 3 methods with dispersion span 0.14 eV, or 9% of r²SCAN+rVV10's value.", "zero_point_term_to_add_eV": {"r²SCAN+rVV10": -0.03}}, {"quantity": "adsorption energy", "definition": "The energy of the adsorbed complex less that of the reactants apart. It's negative where the gas binds, before it reacts. Only places near the reacting sites were searched.", "eV": {"r²SCAN+rVV10": -0.74, "CCSD(T) on a cluster": -0.69, "HSE06-D3(BJ)": -0.71, "rev-vdW-DF2": -0.71, "RPBE": -0.45, "ωB97M-V on a cluster": -0.71}, "agreement": "The slab's 3 methods with dispersion agree on the sign, and span 0.03 eV, or 4% of r²SCAN+rVV10's value. RPBE, without dispersion, has the same sign as r²SCAN+rVV10.", "zero_point_term_to_add_eV": {"r²SCAN+rVV10": 0.1}}, {"quantity": "reaction energy", "definition": "The energy of the products apart less that of the reactants apart. It's negative where the step releases energy. The surface after was relaxed from this path's end, and may not be in its lowest form.", "eV": {"r²SCAN+rVV10": 0.36, "CCSD(T) on a cluster": 0.4, "HSE06-D3(BJ)": 0.4, "rev-vdW-DF2": 0.31, "RPBE": -0.56, "ωB97M-V on a cluster": 0.37}, "agreement": "The slab's 3 methods with dispersion agree on the sign, and span 0.09 eV, or 25% of r²SCAN+rVV10's value. RPBE, without dispersion, has the opposite sign to r²SCAN+rVV10.", "zero_point_term_to_add_eV": {"r²SCAN+rVV10": -0.01}}, {"quantity": "reaction energy to the lowest product found", "definition": "The same equation's energy, to the lowest product of a separate search over sites and conformers, which a learned potential proposed and DFT relaxed. No path to that product was calculated. This case's series take this value. Its route or site: directly. In it O78 is bonded to H120 and Si54; H120 is bonded to O78.", "eV": {"r²SCAN+rVV10": 0.24, "HSE06-D3(BJ)": 0.3, "rev-vdW-DF2": 0.21, "RPBE": -0.59}, "agreement": "The slab's 3 methods with dispersion agree on the sign, and span 0.09 eV, or 38% of r²SCAN+rVV10's value. RPBE, without dispersion, has the opposite sign to r²SCAN+rVV10."}, {"quantity": "reaction energy before anything leaves", "definition": "The energy of the path's end less that of the reactants apart.", "eV": {"r²SCAN+rVV10": -0.89, "CCSD(T) on a cluster": -0.79, "HSE06-D3(BJ)": -0.8, "rev-vdW-DF2": -0.82, "RPBE": -0.87, "ωB97M-V on a cluster": -0.83}, "agreement": "The slab's 3 methods with dispersion agree on the sign, and span 0.09 eV, or 10% of r²SCAN+rVV10's value. RPBE, without dispersion, has the same sign as r²SCAN+rVV10.", "zero_point_term_to_add_eV": {"r²SCAN+rVV10": 0.07}}, {"quantity": "desorption energy of what leaves", "definition": "The energy of the products apart less that of the path's end. It includes the surface's relaxation afterwards, and no barrier to it was searched for.", "eV": {"r²SCAN+rVV10": 1.25, "CCSD(T) on a cluster": 1.18, "HSE06-D3(BJ)": 1.2, "rev-vdW-DF2": 1.14, "RPBE": 0.31, "ωB97M-V on a cluster": 1.21}, "agreement": "The slab's 3 methods with dispersion agree on the sign, and span 0.11 eV, or 9% of r²SCAN+rVV10's value. RPBE, without dispersion, has the same sign as r²SCAN+rVV10.", "zero_point_term_to_add_eV": {"r²SCAN+rVV10": -0.08}}], "rate_constants": {"about": "log₁₀ of rates in s⁻¹ over one saddle at one site, by harmonic transition-state theory. Each takes its method's energies, and r²SCAN+rVV10's quantum vibrations of the atoms that the zero-point terms cover, with those under 50 cm⁻¹ raised to that. The spread is that of the methods with dispersion. It isn't the whole error, since tunnelling, other paths, anharmonic motion and the other atoms' entropy are left out. None is given where a barrier is too low for the theory, or from a molecule that the method binds by under 3kT. They haven't been checked against measurements, and aren't rates of growth or etching.", "tables": [{"of": "From the gas over the saddle. It's for a free site and an ideal gas at 1 Torr, and holds while adsorbed molecules mostly desorb again. None is given where they would mostly fill the site.", "rates": [{"celsius": 250, "log10_per_second": {"r²SCAN+rVV10": -4.9, "CCSD(T) on a cluster": -8.0, "HSE06-D3(BJ)": -6.9, "rev-vdW-DF2": -5.3, "RPBE": -10.4, "ωB97M-V on a cluster": -6.9}, "spread_in_decades": 3.1}, {"celsius": 600, "log10_per_second": {"r²SCAN+rVV10": -2.2, "CCSD(T) on a cluster": -4.1, "HSE06-D3(BJ)": -3.4, "rev-vdW-DF2": -2.5, "RPBE": -5.6, "ωB97M-V on a cluster": -3.4}, "spread_in_decades": 1.9}]}, {"of": "From the adsorbed complex over the saddle. The molecule can desorb instead, so this doesn't rank gases by how readily they react.", "rates": [{"celsius": 25, "log10_per_second": {"r²SCAN+rVV10": -10.9, "CCSD(T) on a cluster": -15.7, "HSE06-D3(BJ)": -14.0, "rev-vdW-DF2": -11.2, "RPBE": -15.9, "ωB97M-V on a cluster": -14.0}, "spread_in_decades": 4.8}, {"celsius": 250, "log10_per_second": {"r²SCAN+rVV10": -1.0, "CCSD(T) on a cluster": -3.8, "HSE06-D3(BJ)": -2.8, "rev-vdW-DF2": -1.2, "RPBE": -3.9, "ωB97M-V on a cluster": -2.8}, "spread_in_decades": 2.8}, {"celsius": 600, "log10_per_second": {"r²SCAN+rVV10": 4.3, "CCSD(T) on a cluster": 2.6, "HSE06-D3(BJ)": 3.2, "rev-vdW-DF2": 4.2, "RPBE": 2.6, "ωB97M-V on a cluster": 3.2}, "spread_in_decades": 1.7}]}, {"of": "Backwards from the path's end over the saddle. The molecule can desorb instead, so this doesn't rank gases by how readily they react.", "rates": [{"celsius": 25, "log10_per_second": {"r²SCAN+rVV10": -14.6, "CCSD(T) on a cluster": -18.5, "HSE06-D3(BJ)": -16.7, "rev-vdW-DF2": -14.3, "RPBE": -24.2, "ωB97M-V on a cluster": -17.2}, "spread_in_decades": 4.2}, {"celsius": 250, "log10_per_second": {"r²SCAN+rVV10": -3.6, "CCSD(T) on a cluster": -5.8, "HSE06-D3(BJ)": -4.9, "rev-vdW-DF2": -3.5, "RPBE": -9.1, "ωB97M-V on a cluster": -5.1}, "spread_in_decades": 2.3}, {"celsius": 600, "log10_per_second": {"r²SCAN+rVV10": 2.1, "CCSD(T) on a cluster": 0.8, "HSE06-D3(BJ)": 1.4, "rev-vdW-DF2": 2.2, "RPBE": -1.1, "ωB97M-V on a cluster": 1.2}, "spread_in_decades": 1.4}]}]}, "states": {"about": "All of these are r²SCAN+rVV10's, unless a key names another method. An atom's number is its place in the cell, and a bonded neighbour is any atom within about 1.3 times the sum of the covalent radii, which at a saddle can be a mere contact. Energies count from the surface before the step, with any arriving gas far away. An imaginary wavenumber is from DFT's curvature along a direction that the optimiser's model gave, so its size is roughly a lower limit. Stiff vibrations are the harmonic ones above 1300 cm⁻¹, of the atoms around the reacting bonds alone. A slab's gap and edges are those of the whole thin slab at its k-points, surface states and underside included, so they aren't the material's own. Where a molecule has no bound empty level, its LUMO is a state of its box. The dipole is the whole cell's, and is positive where its positive end is on top. Bader's charges are from VASP's smooth valence density, in basins that critic2 found, and in tests lay up to 0.23 e from those of our DFT code (about 6% of Si's, and 10% of H's). ", "in_order": [{"state": "the surface before the step", "is": "a minimum", "lengths_Å": {"Si81–O78": 1.63}, "stiff_vibrations_per_cm": [3413, 3591, 3800], "bonded_neighbours_Å": {"O78": "Si54 1.62, Si81 1.63", "Si81": "O113 1.61, O78 1.63, O105 1.64, O116 1.64"}, "bader_charges_e": {"O78": -1.64, "Si81": 3.22}, "gap_eV": {"r²SCAN+rVV10": 6.64, "HSE06-D3(BJ)": 7.71}, "band_edges_from_the_vacuum_eV": {"r²SCAN+rVV10": {"highest_filled": -8.26, "lowest_empty": -1.62}, "HSE06-D3(BJ)": {"highest_filled": -9.18, "lowest_empty": -1.47}}, "dipole_e_Å": -0.12, "angles_deg": {"Si81–O78–Si54": 142}}, {"state": "the arriving gas", "is": "a molecule of HF", "lengths_Å": {"F119–H120": 0.92}, "stiff_vibrations_per_cm": [4055], "bonded_neighbours_Å": {"F119": "H120 0.92", "H120": "F119 0.92"}, "bader_charges_e": {"F119": -0.77, "H120": 0.77}, "homo_lumo_gap_eV": {"r²SCAN+rVV10": 9.72, "HSE06-D3(BJ)": 10.73}}, {"state": "the adsorbed complex", "is": "a minimum off the path, the lowest that was found with the gas whole, which may lie at another site", "energy_eV": -0.74, "lengths_Å": {"F119–H120": 0.96, "H120–O99": 1.58, "F119–H115": 1.71}, "stiff_vibrations_per_cm": [3171, 3342, 3409, 3512], "bonded_neighbours_Å": {"O99": "H103 0.97, Si75 1.65", "H115": "O113 0.98", "F119": "H120 0.96", "H120": "F119 0.96"}, "bader_charges_e": {"O99": -1.48, "H115": 0.72, "F119": -0.8, "H120": 0.77, "sum over the atoms from the gas": -0.03}, "gap_eV": {"r²SCAN+rVV10": 6.62, "HSE06-D3(BJ)": 7.7}, "dipole_e_Å": -0.2}, {"state": "the path's start", "is": "a minimum", "energy_eV": -0.58, "lengths_Å": {"Si81–F119": 3.46, "O78–H120": 3.42, "F119–H120": 0.95, "Si81–O78": 1.65}}, {"state": "the saddle", "is": "a saddle", "energy_eV": 0.69, "lengths_Å": {"Si81–F119": 1.9, "O78–H120": 1.2, "F119–H120": 1.17, "Si81–O78": 1.8}, "angles_deg": {"H120–F119–Si81": 77, "O78–Si81–F119": 71, "F119–H120–O78": 132, "Si81–O78–H120": 80}, "imaginary_wavenumber_per_cm": 709, "stiff_vibrations_per_cm": [1886, 3379, 3467, 3795], "bonded_neighbours_Å": {"O78": "H120 1.20, Si54 1.67, Si81 1.80", "Si81": "O105 1.64, O116 1.66, O113 1.67, O78 1.80, F119 1.90", "F119": "H120 1.17, Si81 1.90", "H120": "F119 1.17, O78 1.20"}, "bader_charges_e": {"O78": -1.57, "Si81": 3.22, "F119": -0.79, "H120": 0.7}, "gap_eV": {"r²SCAN+rVV10": 6.41, "HSE06-D3(BJ)": 7.51}, "dipole_e_Å": -0.21}, {"state": "the path's end", "is": "a minimum", "energy_eV": -0.89, "lengths_Å": {"Si81–F119": 1.61, "O78–H120": 0.97, "F119–H120": 2.94, "Si81–O78": 3.22}, "stiff_vibrations_per_cm": [3372, 3404, 3632, 3857], "bonded_neighbours_Å": {"O78": "H120 0.97, Si54 1.62", "Si81": "F119 1.61, O116 1.61, O105 1.62, O113 1.63", "F119": "Si81 1.61", "H120": "O78 0.97"}, "bader_charges_e": {"O78": -1.51, "Si81": 3.23, "F119": -0.85, "H120": 0.7}, "gap_eV": {"r²SCAN+rVV10": 6.57, "HSE06-D3(BJ)": 7.63}, "dipole_e_Å": -0.1}, {"state": "the surface after the step", "is": "a minimum", "lengths_Å": {"O78–H120": 0.97}, "stiff_vibrations_per_cm": [3656], "bonded_neighbours_Å": {"O78": "H120 0.97, Si54 1.62", "H120": "O78 0.97"}, "bader_charges_e": {"O78": -1.53, "H120": 0.72}, "gap_eV": {"r²SCAN+rVV10": 6.47, "HSE06-D3(BJ)": 7.45}, "band_edges_from_the_vacuum_eV": {"r²SCAN+rVV10": {"highest_filled": -7.86, "lowest_empty": -1.39}, "HSE06-D3(BJ)": {"highest_filled": -8.79, "lowest_empty": -1.34}}, "dipole_e_Å": 0.15}, {"state": "the leaving gas", "is": "a molecule of SiH₃O₃F", "lengths_Å": {"Si81–F119": 1.58}, "stiff_vibrations_per_cm": [3855, 3865, 3868], "bonded_neighbours_Å": {"Si81": "F119 1.58, O113 1.62, O116 1.62, O105 1.63", "F119": "Si81 1.58"}, "bader_charges_e": {"Si81": 3.25, "F119": -0.85}, "homo_lumo_gap_eV": {"r²SCAN+rVV10": 7.46, "HSE06-D3(BJ)": 8.2}}]}, "structures": {"about": "Positions in Å of the reacting groups and the atoms that hold them, with the vacuum along +z. The minima and saddles are r²SCAN+rVV10's. The slab is periodic in its plane, so two bonded atoms may be printed a cell apart.", "the path's start": "Si54 4.59 0.44 11.38; O78 5.68 0.59 12.57; Si81 5.85 -0.01 14.10; O105 4.48 0.18 14.95; H109 3.85 -0.55 14.77; O113 6.22 -1.58 14.00; H115 6.60 -1.78 13.12; O116 7.03 0.86 14.81; H118 6.78 1.76 15.07; F119 5.90 3.28 15.16; H120 5.45 3.50 14.35", "the saddle": "Si54 4.58 0.39 11.37; O78 5.74 0.54 12.55; Si81 5.91 -0.14 14.21; O105 4.54 0.11 15.07; H109 3.92 -0.64 14.93; O113 5.72 -1.73 13.75; H115 6.22 -1.89 12.92; O116 7.37 -0.24 14.98; H118 7.62 -1.16 15.14; F119 6.26 1.73 14.28; H120 6.05 1.54 13.15", "the path's end": "Si54 4.60 0.46 11.34; O78 5.69 0.62 12.52; Si81 6.16 -0.82 15.37; O105 4.74 -0.06 15.29; H109 4.07 -0.60 14.82; O113 6.38 -1.99 14.26; H115 6.54 -1.76 13.32; O116 6.33 -1.47 16.84; H118 7.09 -2.02 17.01; F119 7.30 0.29 15.17; H120 6.58 0.99 12.41"}, "run_times": ["search for the lowest product with the learned potential PET-MAD and D3(BJ), 3 runs (115 to 120 atoms): 572 to 1,193 s each on 16 vCPUs (AMD EPYC).", "relaxations with the learned potential PET-MAD and D3(BJ) (118 atoms): 1,099 s on 8 vCPUs (AMD EPYC).", "search for the step's paths with the learned potential PET-MAD and D3(BJ) (120 atoms): 4,772 s on 16 vCPUs (AMD EPYC).", "starts for a second search with the learned potential PET-MAD and D3(BJ) (120 atoms): 461 s on 8 vCPUs (AMD EPYC).", "searches for saddles and their ends with a learned potential, and not DFT (120 atoms): 98 s on one shared H100.", "single points on a second search's paths with the learned potential PET-MAD and D3(BJ) (120 atoms): 138 s on 4 vCPUs (AMD EPYC).", "first guesses at the step's saddles with the learned potential PET-MAD and D3(BJ) (120 atoms): 685 s on 16 vCPUs (AMD EPYC).", "relaxations with a learned potential, and not DFT (112 atoms): 13 s on one shared H100.", "checks of the proposed structures with the learned potential PET-MAD and D3(BJ) (120 atoms): 98 s on 8 vCPUs (AMD EPYC).", "single points of a molecule or a capped cluster in HSE06-D3(BJ), ωB97M-V, r²SCAN+rVV10, in a triple-zeta basis, in PySCF, 7 runs (2 to 14 atoms): 10 to 87 s each on 8 vCPUs (AMD EPYC, Intel Xeon).", "CCSD(T) of a molecule or a capped cluster in a triple-zeta basis, with MP2 in a quadruple-zeta one, in PySCF, 4 runs (2 to 12 atoms): 10 to 102 s each on 8 vCPUs (AMD EPYC, Intel Xeon).", "CCSD(T) of a molecule or a capped cluster in a triple-zeta basis, with MP2 in a quadruple-zeta one, in PySCF, 3 runs (14 atoms): 173 to 187 s each on 16 vCPUs (AMD EPYC, Intel Xeon)."]}